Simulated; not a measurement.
{"formula": "Ag4SiS4", "space_group": "C2", "property": "large polarons", "method": {"name": "r²SCAN, by Fröhlich's model and Feynman's solution of it, from the band masses, the Born charges and the vibrations at Γ", "program": "dft", "known_error": "In our tests on six simple semiconductors and halides, the electrons' coupling lay within 20% of the value that follows from measurements in five (listed by Devreese, arXiv:cond-mat/0004497) and was half of it in CuCl (whose measured phonon we took from memory), and holes, edges of d or f bands and compounds of Pb, Bi or Po weren't tested."}, "notes": ["Masses are in electron masses, at the polar phonons' energy from each band edge, and α is the Fröhlich coupling. The model leaves out short-range forces, which can trap a carrier whatever its α.", "Here k is in the reciprocal vectors of the cell that is given.", "The remaining notes are on the crystal's structure and ground state.", "r²SCAN puts Cu's and Ag's filled d levels too high, so such a compound's gap is typically 0.6 to 1.1 eV too narrow, and can close."], "caution": "Some of these results are doubtful; see the notes after them.", "structure": {"cell": {"a": 11.273, "b": 6.358, "c": 6.04, "beta": 121.05}, "sites": [["Ag", "2a", 0, 0, 0], ["Ag", "2b", 0, 0.4068, 0.5], ["Ag", "4c", 0.1456, 0.0233, 0.6143], ["Si", "2a", 0, 0.5085, 0], ["S", "4c", 0.1264, 0.6902, 0.3415], ["S", "4c", 0.1464, 0.3121, 0.9682]], "relaxed_in": "r²SCAN", "starting_structure": "a calculated one from the Alexandria database"}, "values": {"electron_frohlich_coupling": null, "electron_polaron_binding_meV": null, "electron_polaron_mass_m_e": null, "hole_frohlich_coupling": null, "hole_polaron_binding_meV": null, "hole_polaron_mass_m_e": null, "mean_longitudinal_polar_phonon_meV": null}, "ground_state": {"method": "r²SCAN", "program": "dft", "energy_above_hull_meV_per_atom": 87, "magnetic_order": "none"}, "notes_on_the_results": {"notes": ["A vibration at Γ is imaginary, at 49i cm⁻¹, so the crystal would distort. That vibration's kinetic energy is 92% Ag.", "ε∞ is 7.36. What follows is for the undistorted crystal, and leaves out any vibration that stays imaginary with the long wave's own field. By the others, 1/ε∞ − 1/ε₀, as a mean over directions, is 0.0667. The longitudinal polar modes that screen most lie between 5 and 62 meV. One mean stands for them only roughly. Of all this, only ε∞ counts as a value.", "Electrons, at Γ: the conductivity mass is 0.30, and α uses ⟨√m⟩² = 0.31. Summed over the polar modes, α is 1.20, and with a mean phonon of 16 meV the length √(ħ/2mω) is 28.3 Å. The polaron is bound by 19.0 meV, and its mass is 0.37. None of these numbers for the electrons counts as a value, since the crystal would distort.", "Holes, at the zone-boundary point k = (0.5, 0.5, −0.5): the conductivity mass is 1.4, and α uses ⟨√m⟩² = 2.3. Summed over the polar modes, α is 3.22, and with a mean phonon of 16 meV the length √(ħ/2mω) is 10.4 Å. The polaron is bound by 52.6 meV, and its mass is 9.9. With the band's anisotropy, the coupling is taken to add to the polaron's mass as α = 6.04 would in a round band. By direction and band, the masses run from about 0.51 to 73 or more, so one mass stands for them only roughly. The polaron's mass is unsure, since at so strong a coupling it rises steeply with any error in α, and the carrier may trap itself. Another valley at a point near k = (0, 0.63, 0), 0.12 eV further from the gap, is left out. None of these numbers for the holes counts as a value, since the crystal would distort.", "With so narrow a calculated gap, ε∞ and a light band's mass can be far off, and the polarons' values with them."]}, "run_times": {"this_property": ["r²SCAN DFPT Γ-point phonons, permittivity and Born charges with their ground state (9 atoms, 5×5×5 k-mesh, further k-points of its own for the field's response): 2.7 min on 16 vCPUs (Intel Xeon).", "r²SCAN single point with band energies, 2 runs (9 atoms, 5×5×5 k-mesh): 8 s (bands at 105 k-points) and 10 s (bands at 189 k-points) on 16 vCPUs.", "r²SCAN single point with band energies, 3 runs (9 atoms, 5×5×5 k-mesh): from 19 s (bands at 19 k-points) to 28 s (bands at 25 k-points) on 4 vCPUs (Intel Xeon), summing to 67 s.", "Together these used 52 vCPU-minutes."]}}